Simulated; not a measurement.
{"material": "amorphous SiO₂/largely crystalline HfO₂ with an oxide layer of Pa, at 3.6×10¹⁴ cations/cm²", "family": "thinner and thicker dipole layers between amorphous silica and largely crystalline hafnia", "design": {"dopant": "Pa", "codopant": null, "share": 50, "cations": 4}, "added_cations_1e14_per_cm2": {"Pa": 3.63}, "method": "Learned potentials made this structure. NEP89 quenched the two films, and PET-MAD relaxed them, and then, with every mass set to 25 u, melted the middle of the stack at 5000 K, held it at 3200 K for 4.5 ps, cooled it to 1400 K in 9 ps and then to 100 K, and relaxed it. r²SCAN at 500 eV (PAW, Γ point, dipole correction) then relaxed it for up to 12 steps, towards 0.12 eV/Å. Atoms tagged 0 stayed where the potentials put them, and those tagged 2 moved as one body. The undoped stacks' and crystalline oxides' values were calculated beforehand in the DFT code, with the same PAW files. A threshold shift is the vacuum step of a blank, which is the same stack with a layer of HfO₂, less this stack's. The blank's layer has as many cations as this one. What HSE06 adds to the blank is taken from a blank with eight. No cell was tested for whether bonds still join the silica to the hafnia.", "check_against_measurements": "At this dose the method failed its check. With La, Al and Y, mean shifts from the blank were 0.165 V off, where predicting no shift gives 0.166, though the three came out in the measured order. From the stack with no layer, which wasn't the check's zero, they were 0.05 V off. The measured values were interpolated or scaled from other doses, and the other elements and quantities are unchecked at this one. No measured shift was compared for Pa.", "limits": "There is no silicon channel, gate metal or fixed charge, and the layer was put at the interface by hand. The potentials have no explicit long-range electrostatics. PET-MAD's energies favour large dipoles more than r²SCAN's do, so it probably exaggerates differences between layers. The slab's free faces can set its gap. The melt's height is fixed by an assumed volume for each oxide, which the added thickness mostly repeats.", "note": "This is one small glass. Its step scatters from glass to glass by 0.6 to 1.2 V, depending on the layer, so only the mean of many is a prediction. A state's shares are as the DFT code divides it among the atoms, and another division would give other shares.", "zero_of_the_shifts": "The blank only adds HfO₂ to HfO₂, which should shift nothing, yet its vacuum step lies 0.21 ± 0.05 V from that of the stack with no layer, for an unknown cause. So the zero of these shifts is unsure by about that much, and those from the blank were mostly more negative than the measured ones.", "threshold_shift_of_all_cells_V": {"mean": -0.233, "standard_error": 0.067, "cells": 126, "mean_from_the_stack_with_no_layer": -0.027}, "r2SCAN": {"vacuum_step_hafnia_less_silica_eV": -1.295, "slab_gap_eV": 3.078, "highest_filled_state_shares": {"Si": 0.01, "O": 0.93, "Hf": 0.03, "Pa": 0.03}, "lowest_empty_state_shares": {"Si": 0.0, "O": 0.1, "Hf": 0.01, "Pa": 0.89}, "threshold_shift_V": -0.039, "largest_force_left_eV_per_angstrom": 0.085, "dopants": {"Pa": {"effective_coordination_number": 4.98, "oxygen_bond_angstrom": 2.155, "share_of_its_oxygens_on_Si": 0.3, "share_of_its_oxygens_on_Hf": 0.9}}, "Si_O_Si_bridges": 39, "oxygens_on_one_Si": 17, "O_O_bonds": 0}, "structure_from_the_learned_potentials": {"cell_angstrom": [10.5, 10.5, 29.0], "elements": "Si O O Si Si O O O O Si O O O Si O Si O Si O O O O Si O Si Si Si Si O O Si O O O Si Si Si Si O O O O Si O O O Si O O O O O O O O Si O O O O O O O O O Si O Si O Si O Si O O O Hf O O Hf O Hf Hf Hf O O Hf Hf O Hf O O O Hf O Hf O O O O O Hf Hf O O Hf O Hf O O O O O O Hf Hf O O Hf O O O O O Hf O Hf O O O Hf O Hf O O O Hf Hf O O Hf O O O O O O O O Pa Pa O O Pa O O O O Pa", "tags": "01111010111010101101110001110011001101001000010100111111110111100010000121221121212121122221121111212221221111211112212212112222221221121211212111111111111111", "positions_angstrom": [[6.169, 8.598, 8.849], [7.556, 5.474, 13.811], [10.03, 3.18, 9.971], [8.96, 9.92, 11.337], [7.748, 8.747, 16.536], [3.147, 6.063, 7.09], [2.747, 5.707, 11.516], [7.966, 6.501, 6.346], [5.551, 8.458, 10.377], [0.703, 8.719, 12.779], [3.417, 3.418, 17.923], [3.481, 0.656, 8.509], [10.204, 9.992, 12.419], [1.668, 5.991, 7.78], [4.746, 9.503, 12.646], [1.436, 3.488, 6.48], [3.136, 0.994, 12.936], [3.36, 2.33, 13.792], [7.749, 8.847, 9.04], [1.986, 2.834, 14.49], [4.964, 1.419, 10.522], [1.292, 7.905, 11.49], [9.06, 3.06, 6.826], [9.16, 4.525, 7.47], [2.323, 1.757, 8.697], [10.057, 4.088, 11.3], [3.607, 5.143, 12.726], [1.49, 6.468, 10.812], [2.502, 4.258, 5.467], [5.231, 5.897, 5.69], [8.414, 7.528, 9.811], [8.54, 4.146, 11.735], [0.892, 1.212, 9.218], [1.892, 6.64, 9.259], [6.069, 9.025, 11.831], [0.474, 3.38, 14.113], [6.396, 6.218, 6.833], [3.498, 10.023, 13.555], [6.425, 4.864, 7.771], [9.197, 1.808, 7.86], [6.446, 9.183, 15.692], [5.918, 7.503, 7.689], [6.14, 3.351, 7.194], [2.119, 2.193, 7.144], [5.834, 2.175, 8.263], [2.963, 2.866, 9.786], [3.899, 4.96, 6.117], [7.365, 10.038, 11.748], [10.445, 3.09, 5.886], [4.702, 3.563, 6.444], [7.28, 8.295, 18.042], [3.67, 3.409, 12.428], [0.176, 5.545, 10.946], [1.759, 7.268, 15.689], [6.704, 7.852, 12.752], [4.285, 2.899, 10.759], [5.339, 4.084, 10.604], [9.11, 0.646, 10.281], [7.493, 2.953, 6.311], [2.917, 5.363, 14.163], [7.424, 6.457, 10.502], [9.274, 8.377, 10.873], [0.476, 3.459, 12.487], [9.209, 6.753, 8.677], [0.376, 6.528, 6.859], [5.028, 0.92, 8.928], [10.408, 7.737, 13.778], [9.854, 1.72, 9.342], [5.696, 10.062, 8.428], [9.309, 6.097, 7.229], [1.32, 4.409, 7.84], [3.085, 6.388, 15.453], [7.227, 10.04, 21.715], [6.065, 0.464, 18.251], [1.973, 2.305, 23.48], [5.478, 3.676, 22.005], [0.154, 4.853, 14.76], [8.96, 6.4, 19.464], [3.729, 6.26, 23.108], [1.914, 8.724, 19.924], [1.977, 3.675, 22.008], [9.019, 4.652, 18.281], [8.976, 8.926, 22.008], [5.78, 2.763, 16.907], [5.48, 5.114, 23.531], [6.911, 6.932, 19.479], [0.313, 2.124, 19.46], [7.226, 7.514, 21.524], [0.229, 6.261, 23.108], [0.224, 7.513, 21.523], [8.977, 7.556, 23.481], [8.426, 3.519, 16.627], [5.436, 0.744, 16.193], [5.479, 10.365, 23.531], [10.39, 6.67, 15.435], [7.404, 1.31, 15.477], [9.059, 9.0, 19.917], [0.06, 5.834, 17.491], [1.974, 7.555, 23.483], [4.642, 2.238, 14.747], [1.976, 8.925, 22.009], [7.229, 6.261, 23.107], [3.722, 7.513, 21.524], [5.896, 5.245, 15.881], [0.227, 1.012, 23.106], [0.227, 10.039, 21.717], [1.822, 4.646, 18.105], [3.529, 8.643, 17.72], [4.982, 6.133, 19.09], [2.087, 9.225, 13.487], [0.223, 2.263, 21.521], [5.492, 8.545, 19.945], [0.404, 8.582, 17.638], [6.788, 4.993, 11.724], [7.828, 10.272, 18.917], [8.977, 10.364, 23.531], [3.72, 2.263, 21.522], [3.645, 7.628, 19.434], [0.229, 4.79, 21.718], [1.978, 10.364, 23.532], [1.832, 3.533, 19.879], [5.474, 2.306, 23.477], [3.319, 5.537, 16.821], [0.222, 7.526, 19.308], [1.98, 5.113, 23.533], [3.728, 1.012, 23.106], [8.974, 2.306, 23.477], [3.727, 4.789, 21.718], [5.475, 7.556, 23.479], [8.977, 3.677, 22.005], [4.281, 7.381, 15.066], [7.228, 1.012, 23.104], [3.726, 10.039, 21.718], [0.306, 3.232, 17.747], [9.829, 2.38, 14.657], [5.476, 8.927, 22.007], [5.192, 4.507, 17.703], [7.223, 2.265, 21.521], [1.963, 6.282, 19.258], [9.29, 1.571, 16.438], [8.978, 5.115, 23.531], [5.286, 3.314, 19.701], [7.228, 4.792, 21.715], [5.099, 5.708, 12.82], [8.459, 7.47, 15.828], [3.896, 10.175, 15.116], [0.623, 0.639, 16.404], [9.265, 3.583, 19.895], [3.99, 1.788, 19.205], [6.277, 6.946, 14.57], [6.455, 3.257, 13.038], [8.601, 10.054, 16.97], [2.032, 9.874, 17.114], [7.082, 5.187, 18.327], [1.919, 0.905, 19.111], [9.143, 1.247, 18.614], [3.69, 0.902, 17.274], [7.031, 3.412, 14.883]]}, "structure_after_r2SCAN": {"cell_angstrom": [10.5, 10.5, 29.0], "elements": "Si O O Si Si O O O O Si O O O Si O Si O Si O O O O Si O Si Si Si Si O O Si O O O Si Si Si Si O O O O Si O O O Si O O O O O O O O Si O O O O O O O O O Si O Si O Si O Si O O O Hf O O Hf O Hf Hf Hf O O Hf Hf O Hf O O O Hf O Hf O O O O O Hf Hf O O Hf O Hf O O O O O O Hf Hf O O Hf O O O O O Hf O Hf O O O Hf O Hf O O O Hf Hf O O Hf O O O O O O O O Pa Pa O O Pa O O O O Pa", "tags": "01111010111010101101110001110011001101001000010100111111110111100010000121221121212121122221121111212221221111211112212212112222221221121211212111111111111111", "positions_angstrom": [[6.169, 8.598, 8.849], [7.428, 5.346, 13.746], [10.046, 3.176, 9.965], [8.893, 9.92, 11.326], [7.604, 8.631, 16.443], [3.147, 6.063, 7.09], [2.687, 5.706, 11.474], [7.966, 6.501, 6.346], [5.519, 8.445, 10.354], [0.592, 8.7, 12.777], [3.262, 3.244, 17.742], [3.481, 0.656, 8.509], [10.109, 9.988, 12.439], [1.668, 5.991, 7.78], [4.649, 9.493, 12.569], [1.436, 3.488, 6.48], [3.002, 0.967, 12.86], [3.262, 2.305, 13.699], [7.749, 8.847, 9.04], [1.94, 2.841, 14.455], [4.946, 1.432, 10.518], [1.204, 7.9, 11.49], [9.06, 3.06, 6.826], [9.16, 4.525, 7.47], [2.323, 1.757, 8.697], [10.026, 4.108, 11.273], [3.538, 5.117, 12.662], [1.433, 6.479, 10.792], [2.502, 4.258, 5.467], [5.231, 5.897, 5.69], [8.391, 7.514, 9.804], [8.497, 4.145, 11.656], [0.892, 1.212, 9.218], [1.892, 6.64, 9.259], [6.005, 9.008, 11.813], [0.423, 3.423, 14.116], [6.396, 6.218, 6.833], [3.391, 9.996, 13.47], [6.425, 4.864, 7.771], [9.197, 1.808, 7.86], [6.316, 9.069, 15.586], [5.918, 7.503, 7.689], [6.14, 3.351, 7.194], [2.119, 2.193, 7.144], [5.834, 2.175, 8.263], [2.94, 2.88, 9.76], [3.899, 4.96, 6.117], [7.294, 10.03, 11.738], [10.445, 3.09, 5.886], [4.702, 3.563, 6.444], [7.113, 8.158, 17.928], [3.596, 3.392, 12.36], [0.112, 5.571, 10.905], [1.738, 7.273, 15.598], [6.612, 7.814, 12.726], [4.26, 2.909, 10.718], [5.273, 4.115, 10.523], [9.09, 0.642, 10.274], [7.493, 2.953, 6.311], [2.834, 5.317, 14.089], [7.372, 6.449, 10.45], [9.205, 8.364, 10.901], [0.432, 3.54, 12.494], [9.209, 6.753, 8.677], [0.376, 6.528, 6.859], [5.028, 0.92, 8.928], [10.31, 7.746, 13.814], [9.854, 1.72, 9.342], [5.696, 10.062, 8.428], [9.309, 6.097, 7.229], [1.32, 4.409, 7.84], [3.008, 6.318, 15.38], [7.04, 9.821, 21.561], [5.943, 0.304, 18.123], [1.786, 2.086, 23.327], [5.291, 3.457, 21.852], [0.148, 4.875, 14.825], [8.763, 6.215, 19.336], [3.542, 6.041, 22.954], [1.701, 8.509, 19.74], [1.79, 3.456, 21.854], [8.836, 4.458, 18.141], [8.79, 8.707, 21.854], [5.654, 2.606, 16.776], [5.293, 4.895, 23.378], [6.73, 6.754, 19.332], [0.14, 1.922, 19.307], [7.039, 7.295, 21.37], [0.042, 6.042, 22.954], [0.037, 7.294, 21.37], [8.79, 7.337, 23.327], [8.267, 3.336, 16.513], [5.333, 0.587, 16.131], [5.292, 10.146, 23.377], [10.325, 6.724, 15.514], [7.295, 1.195, 15.309], [8.918, 8.817, 19.757], [-0.086, 5.66, 17.461], [1.787, 7.336, 23.329], [4.583, 2.176, 14.6], [1.789, 8.706, 21.856], [7.042, 6.042, 22.954], [3.535, 7.294, 21.371], [5.728, 5.067, 15.73], [0.04, 0.793, 22.952], [0.04, 9.82, 21.564], [1.663, 4.461, 17.965], [3.356, 8.476, 17.582], [4.799, 5.947, 18.948], [1.984, 9.203, 13.474], [0.036, 2.044, 21.368], [5.296, 8.34, 19.8], [0.172, 8.253, 17.346], [6.747, 4.962, 11.662], [7.684, 10.119, 18.817], [8.79, 10.145, 23.378], [3.534, 2.044, 21.368], [3.458, 7.424, 19.286], [0.042, 4.571, 21.565], [1.791, 10.144, 23.378], [1.72, 3.275, 19.713], [5.288, 2.087, 23.323], [3.159, 5.417, 16.726], [0.026, 7.31, 19.125], [1.793, 4.894, 23.379], [3.541, 0.793, 22.952], [8.787, 2.087, 23.323], [3.54, 4.57, 21.564], [5.288, 7.337, 23.326], [8.79, 3.458, 21.852], [4.246, 7.273, 15.03], [7.041, 0.794, 22.95], [3.54, 9.82, 21.564], [0.144, 3.049, 17.607], [9.807, 2.361, 14.603], [5.29, 8.708, 21.853], [5.034, 4.35, 17.558], [7.036, 2.046, 21.367], [1.804, 6.055, 19.154], [9.157, 1.451, 16.273], [8.791, 4.896, 23.378], [5.073, 3.138, 19.555], [7.041, 4.573, 21.562], [5.031, 5.672, 12.766], [8.292, 7.338, 15.749], [3.792, 10.105, 15.028], [0.488, 0.416, 16.256], [9.094, 3.386, 19.744], [3.732, 1.662, 19.074], [6.21, 6.834, 14.499], [6.387, 3.157, 12.86], [8.461, 9.92, 16.858], [1.886, 9.669, 16.92], [6.908, 5.025, 18.185], [1.722, 0.683, 18.916], [8.991, 1.077, 18.482], [3.561, 0.717, 17.194], [6.79, 3.262, 14.76]]}, "run_times": ["melt and quench of 2 cells with the learned potential PET-MAD, 64 runs (158 atoms): 2,570 to 5,644 s each on 4 vCPUs (AMD EPYC, Intel Xeon).", "r²SCAN relaxation, 128 runs (158 atoms): 248 to 4,506 s each on 16 vCPUs (AMD EPYC, Intel Xeon).", "HSE06 single point, 4 runs (158 atoms): 393 to 903 s each on 16 vCPUs (AMD EPYC, Intel Xeon)."]}